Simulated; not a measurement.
{"formula": "NiSe2", "space_group": "Pa-3", "property": "relaxed structure and ground state", "method": {"name": "revPBE+D3", "program": "dft", "in_general": "The crystal is relaxed with density functional theory in a plane-wave PAW code, using revPBE+D3, with spin. That is revPBE, a GGA functional, with the D3(BJ) correction for dispersion forces. DFT starts from a learned potential's guess (PET-MAD or PET-OMat) where that lies near the starting structure, and from the starting structure too where the guess goes far. A few collinear magnetic orders are tried wherever a moment survives, and the relaxation keeps the starting symmetry unless such an order lowers it. All this is at 0 K, for perfectly ordered crystals, without zero-point energy, spin–orbit coupling or a Hubbard U."}, "caution": "Some of these results are doubtful; see the notes after them.", "structure": {"cell": {"a": 5.82}, "sites": [["Ni", "4a", 0, 0, 0], ["Se", "8c", 0.3734, 0.3734, 0.3734]], "relaxed_in": "revPBE+D3", "starting_structure": "a measured one from the Crystallography Open Database", "before_relaxation": {"space_group": "Pa-3", "cell": {"a": 5.961}, "sites": [["Ni", "4a", 0, 0, 0], ["Se", "8c", 0.38, 0.38, 0.38]]}}, "values": {"volume_Å3_per_atom": 16.43, "density_g_per_cm3": 7.3, "formation_energy_eV_per_atom": -0.329, "band_gap_eV": 0.0, "magnetic_order": "none"}, "measured": ["Measured at an unlisted temperature: a = 5.961 Å (Adachi et al., Journal of the Physical Society of Japan 26, 631, 1969; COD 1537617). The relaxed volume is 6.9% smaller. In the measured cell, the relaxed fractional coordinates put every atom within 0.07 Å of its measured place. One Se atom's nearest Se in the measured crystal lies at 2.48 Å, and in the relaxed one those two lie 2.55 Å apart. Either the calculation or the measurement may be at fault, since published coordinates are often much less sure than the cell."], "notes_on_the_results": {"notes": ["Relaxed NiSe₂: space group Pa-3, 12 atoms in the primitive cell, 16.43 Å³ per atom, 7.30 g/cm³", "Neighbours: Ni has 6 Se at 2.41 Å [NiSe₆ octahedron, angles 85 to 95°]. Se has 3 Ni at 2.41 Å and 1 Se at 2.55 Å.", "Formation energy: −0.329 eV per atom, from ferromagnetic fcc Ni (space group Fm-3m) and trigonal Se (space group P3_121).", "D3's coefficients for Ni aren't steady in this crystal. As its lengths go from 85% to 102%, their change moves D3's energy by 26 meV per atom, by the program s-dftd3. In our tests of HSE06+D3, crystals in which it moved by over 8 meV per atom typically came out 2% larger in volume than in r²SCAN+rVV10, and others 3% smaller. So this cell and its energy may be false.", "Magnetism: no moments. No lower state came from starting with parallel or opposed spins.", "Band gap (revPBE+D3): none, so it is a metal. The density of states at the Fermi level, averaged over about 0.1 eV, is 0.50 per eV per atom."], "on_the_method": {"caveats": ["D3's coefficients for Ni aren't steady in this crystal. As its lengths go from 85% to 102%, their change moves D3's energy by 26 meV per atom, by the program s-dftd3. In our tests of HSE06+D3, crystals in which it moved by over 8 meV per atom typically came out 2% larger in volume than in r²SCAN+rVV10, and others 3% smaller. So this cell and its energy may be false.", "D3's coefficients change steeply with this crystal's size, which may have given it a false cell, energy, modulus or magnetic order."]}}, "run_times": {"this_calculation": ["revPBE+D3 single point, 7 runs (12 atoms): from 6 s (250 k-points, light settings) to 32 s (250 k-points, spin-polarised, light settings) on 4 vCPUs, summing to 2.3 min.", "revPBE+D3 single point, 4 runs (spin-polarised, light settings): from 27 s (24 atoms, 5×5×5 k-mesh) to 48 s (24 atoms, 128 k-points) on 16 vCPUs, summing to 2.3 min.", "revPBE+D3 relaxation (12 atoms, 250 k-points, 6 steps): 83 s on 4 vCPUs (Intel Xeon).", "revPBE+D3 single point with band energies (12 atoms, 250 k-points, bands at 69 k-points): 15 s on 4 vCPUs (AMD EPYC).", "s-dftd3, D3 dispersion energies at several volumes (12 atoms): 1 s on 4 vCPUs (AMD EPYC).", "Together these used 52 vCPU-minutes."]}}